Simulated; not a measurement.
{"film": "CoSi", "face": "CoSi(100)", "precursor": "Co(acac)3", "co_reactants": ["Si2H6"], "abbreviations": {"Hacac": "acetylacetone (enol), C5H8O2", "acac": "acetylacetonate, C5H7O2"}, "about": "A calculated cycle of thermal atomic layer deposition (ALD), in growth on one face of the film itself, so it says nothing of nucleation on another material. Its values are calculated, and use a measurement only where they say so. The precursor and the process may never have been tried, and volatility wasn't calculated. * marks an adsorbed species, (g) a gas and (s) a solid. Formulas show which atoms are joined, and no multiple bonds.", "caveat": "In rev-vdW-DF2's tests of this slab with Cl, CO and an adatom, a finer k-mesh than the energies' moved an energy of adsorption by up to 0.008 eV (0.5%), a wider cell (where the site was the same) by 0.005 eV (0.3%), and more held layers by 0.01 eV (0.7%), where the percentages are of those energies' mean size. The clean slab has no moment in rev-vdW-DF2, but r²SCAN+rVV10 has a magnetic state that is 20 meV an atom lower, which isn't used.", "series": ["Thermal ALD on CoSi(100) with Si2H6, in which the metal's precursor changes", "Thermal ALD on CoSi(100) from Co(acac)3, in which the co-reactant changes", "Thermal ALD from Co(acac)3 and Si2H6, in which the film or its face changes"], "conditions": "Co(acac)3 at 10 Pa for 2 s, then Si2H6 at 100 Pa for 10 s, each followed by 5 s in vacuum.", "method": {"slab": "The slab was cut from the crystal at rev-vdW-DF2's lattice (a = 4.419 Å), and is 7.5 Å thick, with its lowest 50% of atoms held and Co and Si outermost. In rev-vdW-DF2 it had the lowest surface energy, by only 1 to 3%, of 29 endings of 6 low-index faces that aren't polar, each in its smallest cell, at chemical potentials midway between those of the film's equilibria with its two neighbouring solids.", "dft": "Plane-wave PAW DFT in our DFT code. Each adsorbed fragment and each step was calculated alone on a slab about 11 to 14 Å wide. Learned potentials proposed poses and paths, and rev-vdW-DF2 gave the structures and the adsorbates' harmonic vibrations. r²SCAN+rVV10, optB88-vdW and RPBE are single points on those. optB88-vdW is close kin to rev-vdW-DF2, so their agreement shows little. RPBE has no dispersion, and can leave a molecule unbound on those structures, which acts as a false barrier to its landing, so its kinetics means little for bulky precursors. r²SCAN+rVV10 would make this slab a magnet, so for states with a moment it ran without spin, and rev-vdW-DF2's change with spin was added. ", "network": "The steps were listed by rule: the loss of each ligand, the scissions of small fragments, chosen transfers of H and of ligands, and the ways to volatile products. A step outside that list may be faster. A metal complex or silane that any of our cycles doses is taken only in the pose in which it lands, even where a step makes it on the face. Some have a form that is lower by 0.2 to about 2 eV, so such a step can be far too slow. A larger ligand breaks down only by the one or two routes that a rough search with the learned potential PET-MAD found easiest, and takes H in one order. That choice matters: for one Ru precursor, adding other cycles' carbon fragments cut the growth 7 to 600 times, and the precursor's own deposition thousands of times.", "rates": "Harmonic transition-state theory, on the adsorbates' own modes less a saddle's lowest, with those under 50 cm⁻¹ raised to that, and ideal gases with their full entropy. There's no tunnelling, and equivalent paths count once. Diffusion and a molecule's landing in its adsorbed state are assumed to have no barrier. An atom joins or leaves a solid, with no barrier, as a bare adatom. On a flat face a lone one usually lies well above the solid, so the last ligand may leave more easily at a real step or island. A metal atom can also do so with one of the face's O, as at a kink, and in a further run with one halogen. Either can give etching, which may or may not be real. Where DFT's layers of a compound film's own elements, or of Al or Zn, gather into islands, atoms also pass straight between those and the solids, which can speed etching as well as growth, though a step's values are a lone adatom's. Other atoms first have to leave theirs.", "simulation": "Our own mean-field rate equations, with 15 sites a nm² and nothing fitted to measurements, ran from the clean face for up to 100 cycles. Residues can go on building up for thousands, so even a growth that isn't marked as still changing may later fall, or stop. By-products never return, one with a metal, Si or B but no C or H leaves no faster than its vapour pressure in that functional allows (where it isn't also a reactant, and the calculated solids and 100 Pa of O2 can make it up; RPBE's is often many powers of ten above the others', and can give false etching), and the face keeps its structure. In a cycle, residues stay on top and block the face, and a solid that their chemical potentials favour is only noted. The precursor was also run by itself, on the steps that all its cycles on this face share, and once more with its metal's carbides, nitrides, oxides and phosphides free to grow and one atomic layer of the film within reach. Any carbon of its own can also become graphite, with no barrier, in a third such run, and in no other. In those three its own O, and its N except on a nitride, are crowded as its other fragments are. No other solid has a surface of its own, so the model can miss the growth of an oxide that ends a real window. The cycles ended sooner only where they repeated exactly, or were very slow to integrate. Any others are marked as still changing if their deposit varied by over 5% plus 0.005 atoms a nm² in the last 30, unless they swing. A swing's mean can depend on the time steps. The metal and each calculated compound of the film's two elements can grow, with no barrier to nucleation or to mixing, though a bare metal atom reaches a compound only through its pure solid, and one atomic layer of the earlier film can react in each cycle, or in the whole of a reactant's run by itself. Many windows rest on that depth. Si or B that nothing takes up stays adsorbed, so its dose limits itself by assumption. Bare foreign adatoms that are under 1e-20 a site name no solid, unless the face also holds islands of them, or bare carbon chains.", "crowding": "A fragment's binding weakens as in DFT's layers of it, or of one with the same two or more atoms other than H, and steeply beyond the densest, which a small cell can make too sharp for a large ligand. Any other, and NH3, is raised by the layer's spreading pressure times its van der Waals footprint, and if it's volatile by at most its binding. Any attraction in DFT's layers is left out, unless single atoms gather into islands. A gas with a calculated vapour pressure counts as volatile above 1e-4 Pa, a sharp switch that can itself start or stop the growth. Only this cycle's own layers lend their curves, so another cycle on this face may crowd the same fragment differently. A molecule that may lie on top of the layer takes almost no room, so one that evaporates slowly can pile up past a layer. A metal complex's saddle is raised as its reactants are, and any other by the mean of its two sides. There are no hydrogen bonds between unlike species, so NH3 and H2O are hindered too much. In 5678 of our rev-vdW-DF2 calculations of a fragment or a saddle in a layer of another, made after this rule was chosen, the mean rise was 0.52 eV, and 0.80 eV by this rule, whose mean error was 0.50 eV (77% of the rises' mean size). 40% of those layers were of O, CO, Cl or F, and 75% on pure metals. A full layer can jam, since a step's products need their whole size in it, which can give a false lack of growth. Growth can be very sensitive to those sizes: making one residue 7% smaller cut one cycle's a hundredfold, and giving fragments that differ only in H their own sizes, in place of one, moved some onsets by over 200 K, in several functionals alike. The model also assumes that H crowds only H, that bare metal atoms crowd only each other, that a co-reactant's own O, N, halogen, Si, B, Al or Zn species crowd only each other (but for O beside a halide or oxide precursor), and that all the rest crowd each other. In DFT's layers those groups do crowd each other. The assumption stands in for a real layer's defects and for reactions on top of it, so the groups' amounts can add up to more than a real face holds. One further run has a single group. Where a layer was calculated in two cells, and its lone fragment binds more strongly in the wider one than in the narrower, that gain is left out, as is any smaller repulsion."}, "checks_against_measurements": ["This model missed our pass mark against published processes (70% of each outcome right, and temperatures within 50 K, better than guessing their median and 75% in order). So did an earlier version, whose cases guided its changes. It ran at its own doses, on flat faces, and is fitted to no case, but wasn't built blind to any. Growth counted, self-limited or not, at any temperature that the paper tried, unless one foreign solid stayed favoured. The figures are rev-vdW-DF2's. Its new cases are too few for a pass. Of 6 processes that grew the metal, it grew it in 3, but all of those are just old cases with one more dose. In 6 that grew an oxide or a nitride, it grew no metal, but nothing else either. For 7 precursors, its temperatures of decomposition were a mean 219 K from the published ones (42% of the absolute temperature; +162 K with its sign), or 120 K (23%; +40 K) if their carbon can become graphite, against 85 K for guessing their median. Many of the published ones are only upper bounds, and one is disputed. On the old cases, which are no test of the changes, it grew the metal in 19 of the 24 that did (RPBE in 4, and rev-vdW-DF2 in 2 if every adsorbate crowds every other), and wrongly in 3 of the 11 that didn't. It was off by 78 K (16%; +58 K) in 18 lowest reported temperatures of growth, against 47 K for guessing, and by 267 K (50%; +255 K) in 8 of decomposition, or 126 K (24%; +37 K) with graphite, against 86 K. Temperatures outside 50 to 650 °C count as those ends, and without graphite 9 of the 15 precursors didn't decompose below 650 °C. Most of the processes that grew the metal burn the ligands of Ru, Rh or Ir, and none confirms the model's growth from a chloride, or of a silicide or an aluminide.", "Against the tabulated enthalpies of 26 whole reactions of 12 precursors (halides, carbonyls and RuO₄), for each molecule of precursor, the mean absolute error was 1.57 eV (47% of the mean size) in rev-vdW-DF2, 1.59 (47%) in r²SCAN+rVV10, 1.94 (57%) in optB88-vdW and 1.76 (52%) in RPBE. Every one was too far uphill in every method, so the methods' spread doesn't show this error. VASP repeated three of them in all but RPBE, and was a further 0.05 to 0.36 eV uphill (2% to 13% of the error). In rev-vdW-DF2, 93 differences between them of over 0.3 eV (5.1 on average) were 15% off, and 95% had the right sign. So rev-vdW-DF2 missed our pass mark (0.5 eV and 15%). For 3 that burn two precursors' ligands, the mean absolute error was 5.53 eV (8.9% of the mean size) in rev-vdW-DF2, 4.46 (7.1%) in r²SCAN+rVV10, 5.67 (9.1%) in optB88-vdW and 4.88 (7.8%) in RPBE. So rev-vdW-DF2 missed our pass mark (the same).", "Against 15 barriers of small molecules on Ru, Rh, Ir and NiAl, derived from measurements (three are those of functionals that match molecular beams, one of them RPBE), the mean absolute error was 0.41 eV (46% of the mean size) in rev-vdW-DF2, 0.50 (55%) in r²SCAN+rVV10, 0.35 (39%) in optB88-vdW and 0.16 (18%) in RPBE. On average rev-vdW-DF2 put the 7 from the gas 0.56 eV (77%) too low, the 5 splittings on the surface 0.29 eV (31%) too low and the 3 recombinations 0.28 eV (22%) too high. In rev-vdW-DF2, 29 differences between them of over 0.2 eV (0.87 on average) were 58% off, and 86% had the right sign. So rev-vdW-DF2 missed our pass mark (0.2 eV and 25%, with differences under 50% off and 85% right in sign). RPBE met it. Trends between faces are barely tested. No measured case had a halogen, a precursor or a large ligand, or was on Mo or a silicide.", "Against 9 binding energies of H, O and small molecules on Ru, Rh and Ir, derived from measurements, the mean absolute error was 0.33 eV (29% of the mean size) in rev-vdW-DF2, 0.49 (43%) in r²SCAN+rVV10, 0.33 (29%) in optB88-vdW and 0.29 (25%) in RPBE. In rev-vdW-DF2, all of them were too strong. RPBE's error is mostly that of NH₃ and two alkanes, which it binds too weakly or not at all. In rev-vdW-DF2, 7 differences between them of over 0.2 eV (0.61 on average) were 25% off, and 100% had the right sign. So rev-vdW-DF2 missed our pass mark (0.2 eV and 25%, with differences under 50% off and 85% right in sign). Trends between faces are barely tested. No measured case had a halogen, a precursor or a large ligand, or was on Mo or a compound."], "this_network": {"fragments": 68, "steps": {"with a saddle": 98, "with no saddle on their lowest proposed path": 1}, "layers": 15}, "how_steps_are_given": "Each functional's list is the reaction energy and the barrier (electronic, in eV), and log10 of the rate constant per second at 200, 300 and 400 °C. All are for the bare face, and count from reactants that lie apart, so crowding changes them. A rate is the constant times each reactant's coverage, and a landing's is for one site at its dose's pressure. The bonds and the prefactor are rev-vdW-DF2's, and the prefactor goes with the electronic barrier at 300 °C. The lists of fastest steps rank only scissions, chosen transfers and desorption, and not additions or most other reverse steps, which may be faster.", "cycle": {"simulation": "rev-vdW-DF2's at 400 °C", "outcome": "no growth of CoSi, with solid SiC favoured", "route": "A closed route for one unit of film, which doesn't run at any useful rate. It's pieced together from the commonest steps in any of that simulation's cycles, with a preference for taking up a co-reactant and for ordinary by-products.", "net": {"reaction": "Co(acac)3(g) + 1/2 Si2H6(g) → CoSi(s) + 9/2 C2H4(g) + 6 CO(g) + 3 H2(g)", "electronic energy, and free energy at 200, 300 and 400 °C with each gas at 1 bar, in eV": {"rev-vdW-DF2": [9.69, -0.19, -2.0, -3.79], "r²SCAN+rVV10": [11.25, 1.37, -0.44, -2.23], "optB88-vdW": [9.68, -0.2, -2.01, -3.8], "RPBE": [6.92, -2.96, -4.77, -6.57]}, "agreement": "The functionals agree on the sign at 300 °C, where they differ by up to 4.33 eV, or 188% of its mean size.", "by_other_methods": {"about": "Enthalpy at 298 K, partly from measurement. The gases and the solid's free atoms are in each method, in Gaussians, with rev-vdW-DF2's vibrations. The atoms condense by their elements' measured enthalpies of sublimation (CRC Handbook, 2000), and a compound forms from its elements in rev-vdW-DF2. It has no spin–orbit coupling, whose lowering of a heavy atom would put deposition further downhill. No rate or simulation uses it. Against the tabulated enthalpies of 12 reductions of gaseous halides and oxides by H₂, the mean absolute error was 0.46 eV (20% of the mean size) in ωB97M-V, 0.55 (23%) in ωB97M(2) and 0.35 (15%) in CCSD(T). So ωB97M-V missed our pass mark (0.5 eV and 15%). On the 26 reactions by which the slabs' methods were checked, the mean absolute error was 0.72 eV (21% of the mean size) in ωB97M-V, 0.85 (25%) in ωB97M(2) and 0.32 (9.4%) in CCSD(T). On the 3 that burn ligands, the mean absolute error was 1.68 eV (2.7% of the mean size) in ωB97M-V, 1.68 (2.7%) in ωB97M(2) and 0.32 (2.1%) in CCSD(T) (on the 1 that gave a value). No scored case had Rh or Ir. The double hybrid ωB97M(2) can break down on Ni and Co complexes: it gives 4.0 eV for Ni(CO)4 → Ni + 4 CO, over twice CCSD(T)'s 1.9. No scored case had Co.", "enthalpy_at_25_°C_eV": {"ωB97M-V": 6.21, "ωB97M(2)": 6.94}}}, "doses": [{"dose": "Co(acac)3", "sum": "Co(acac)3(g) + 21/2 C2* + Si* → CoSi(s) + 6 CO(g) + 3 H2(g) + 15 CHC*", "steps": [{"step": "Co(acac)3(g) → Co(acac)3*", "rev-vdW-DF2": [-2.16, 0.0, 3.6, 3.6, 3.6], "r²SCAN+rVV10": [-2.54, 0.0, 3.6, 3.6, 3.6], "optB88-vdW": [-2.31, 0.0, 3.6, 3.6, 3.6], "RPBE": [0.79, 0.79, -13.1, -11.6, -10.5]}, {"step": "Co(acac)3* → Co(acac)2* + acac*", "note": "Its lowest proposed path only rose, with no saddle, so the barrier is a lower bound for that path.", "rev-vdW-DF2": [-1.73, 0.87, 4.6, 6.2, 7.3], "r²SCAN+rVV10": [-1.53, 1.0, 3.2, 4.8], "optB88-vdW": [-1.61, 0.84, 5.0, 6.5, 7.6], "RPBE": [-1.17, 0.48, 8.8, 9.6, 10.3], "log10_prefactor": 13.9}, {"step": "Co(acac)2* → Co(acac)* + acac*", "note": "Its top is the highest of several saddles.", "rev-vdW-DF2": [-0.65, 6.2, 7.6, 8.6], "r²SCAN+rVV10": [-0.54, 4.1, 5.8, 7.1], "optB88-vdW": [-0.44, 0.79, 6.0, 7.4, 8.4], "RPBE": [-0.45, 0.57, 8.4, 9.4, 10.1], "bonds_at_the_saddle": "Co–O 1.94 Å", "log10_prefactor": 14.4}, {"step": "Co(acac)* → Co(CH3C(O)CHC(CH2)O)* + H*", "rev-vdW-DF2": [0.19, 0.84, 4.6, 6.0, 7.0], "r²SCAN+rVV10": [0.05, 5.4, 6.7, 7.5], "optB88-vdW": [0.21, 0.94, 3.5, 5.1, 6.2], "RPBE": [0.17, 0.91, 3.9, 5.4, 6.5], "bonds_at_the_saddle": "C–H 1.56 Å", "log10_prefactor": 13.4}, {"step": "Co(CH3C(O)CHC(CH2)O)* → Co* + CH3C(O)CHC(CH2)O*", "note": "Its top is the highest of several saddles.", "rev-vdW-DF2": [0.41, 1.26, 0.2, 2.5, 4.1], "r²SCAN+rVV10": [0.66, -1.8, 0.9, 2.8], "optB88-vdW": [0.38, 1.21, 0.7, 2.9, 4.5], "RPBE": [0.42, 1.16, 1.2, 3.4, 4.9], "bonds_at_the_saddle": "Co–O 2.04 Å", "log10_prefactor": 13.6}, {"step": "acac* → CH3C(O)CHC(CH2)O* + H*", "times": "2", "rev-vdW-DF2": [0.12, 0.68, 6.4, 7.5, 8.3], "r²SCAN+rVV10": [0.13, 0.69, 6.2, 7.4, 8.2], "optB88-vdW": [0.09, 0.71, 6.0, 7.2, 8.0], "RPBE": [0.13, 0.69, 6.3, 7.4, 8.2], "bonds_at_the_saddle": "C–H 1.59 Å", "log10_prefactor": 13.5}, {"step": "CH3C(O)CHC(CH2)O* → CH3CCHC(CH2)O* + O*", "times": "3", "rev-vdW-DF2": [0.04, 1.34, -0.7, 1.7, 3.4], "r²SCAN+rVV10": [0.09, 1.43, -1.6, 0.9, 2.7], "optB88-vdW": [0.05, 1.38, -1.1, 1.3, 3.1], "RPBE": [0.27, 1.45, -1.9, 0.7, 2.5], "bonds_at_the_saddle": "C–O 1.98 Å", "log10_prefactor": 13.5}, {"step": "CH3CCHC(CH2)O* → CH3CCHCCH2* + O*", "times": "3", "rev-vdW-DF2": [-0.41, 0.87, 3.6, 5.2, 6.3], "r²SCAN+rVV10": [-0.64, 0.83, 4.1, 5.6, 6.6], "optB88-vdW": [-0.36, 0.91, 3.2, 4.9, 6.0], "RPBE": [-0.29, 1.15, 0.6, 2.7, 4.2], "bonds_at_the_saddle": "C–O 1.98 Å", "log10_prefactor": 12.9}, {"step": "CH3CCHCCH2* → CH3CCHCCH* + H*", "times": "3", "rev-vdW-DF2": [-0.08, 0.29, 10.8, 11.2, 11.5], "r²SCAN+rVV10": [-0.09, 0.31, 10.7, 11.1, 11.4], "optB88-vdW": [-0.06, 0.34, 10.4, 10.9, 11.2], "RPBE": [-0.07, 0.31, 10.7, 11.1, 11.4], "bonds_at_the_saddle": "C–H 1.61 Å", "log10_prefactor": 13.8}, {"step": "CH3CCHCCH* → CH2CCHCCH* + H*", "times": "3", "rev-vdW-DF2": [0.55, 0.9, 4.4, 5.9, 6.9], "r²SCAN+rVV10": [0.58, 0.93, 4.1, 5.6, 6.7], "optB88-vdW": [0.54, 0.93, 4.1, 5.7, 6.8], "RPBE": [0.65, 1.03, 3.1, 4.8, 6.0], "bonds_at_the_saddle": "C–H 1.84 Å", "log10_prefactor": 13.8}, {"step": "CH2CCHCCH* → CH2CCHC* + CH*", "times": "3", "rev-vdW-DF2": [0.71, 1.63, -3.7, -0.7, 1.4], "r²SCAN+rVV10": [0.66, 1.76, -5.0, -1.9, 0.4], "optB88-vdW": [0.7, 1.63, -3.7, -0.7, 1.4], "RPBE": [0.8, 1.75, -5.0, -1.8, 0.4], "bonds_at_the_saddle": "C–C 2.13 Å", "log10_prefactor": 13.6}, {"step": "CH2CCHC* → CH2CCC* + H*", "times": "3", "rev-vdW-DF2": [0.64, 1.16, 2.1, 4.0, 5.4], "r²SCAN+rVV10": [0.57, 1.14, 2.4, 4.3, 5.6], "optB88-vdW": [0.7, 1.24, 1.3, 3.4, 4.9], "RPBE": [0.78, 1.36, 0.0, 2.3, 4.0], "bonds_at_the_saddle": "C–H 1.81 Å", "log10_prefactor": 14.3}, {"step": "CH2CCC* → CH2C* + C2*", "times": "3", "rev-vdW-DF2": [0.65, 1.21, 0.8, 3.0, 4.5], "r²SCAN+rVV10": [0.55, 1.18, 1.1, 3.2, 4.7], "optB88-vdW": [0.63, 1.23, 0.6, 2.8, 4.4], "RPBE": [0.63, 1.29, 0.0, 2.3, 3.9], "bonds_at_the_saddle": "C–C 2.05 Å", "log10_prefactor": 13.6}, {"step": "CH2C* → CHC* + H*", "times": "3", "rev-vdW-DF2": [0.65, 0.84, 5.5, 6.8, 7.7], "r²SCAN+rVV10": [0.64, 0.85, 5.3, 6.6, 7.6], "optB88-vdW": [0.62, 0.92, 4.5, 6.0, 7.1], "RPBE": [0.52, 1.0, 3.7, 5.4, 6.5], "bonds_at_the_saddle": "C–H 1.78 Å", "log10_prefactor": 14.1}, {"step": "C2* → 2 C*", "times": "3/2", "rev-vdW-DF2": [1.18, 2.15, -9.6, -5.6, -2.9], "r²SCAN+rVV10": [1.43, 2.37, -11.9, -7.6, -4.5], "optB88-vdW": [1.04, 2.1, -9.0, -5.2, -2.5], "RPBE": [1.65, 2.48, -13.2, -8.6, -5.4], "bonds_at_the_saddle": "C–C 2.12 Å", "log10_prefactor": 13.3}, {"step": "CH* + O* → HCO*", "times": "3", "rev-vdW-DF2": [0.41, 1.23, 0.2, 2.5, 4.1], "r²SCAN+rVV10": [0.56, 1.32, -0.8, 1.6, 3.3], "optB88-vdW": [0.47, 1.32, -0.8, 1.6, 3.3], "RPBE": [0.11, 1.05, 2.1, 4.0, 5.4], "bonds_at_the_saddle": "C–O 1.89 Å", "log10_prefactor": 13.3}, {"step": "HCO* → CO* + H*", "times": "3", "rev-vdW-DF2": [-0.78, 0.49, 8.7, 9.6, 10.2], "r²SCAN+rVV10": [-0.82, 0.61, 7.5, 8.6, 9.4], "optB88-vdW": [0.47, 9.0, 9.8, 10.4], "RPBE": [-0.9, 0.36, 10.1, 10.7, 11.2], "bonds_at_the_saddle": "C–H 1.13 Å", "log10_prefactor": 13.9}, {"step": "C2* + H* → CHC*", "times": "12", "rev-vdW-DF2": [-0.45, 0.38, 9.4, 10.1, 10.6], "r²SCAN+rVV10": [-0.34, 0.38, 9.4, 10.1, 10.6], "optB88-vdW": [-0.58, 0.42, 9.0, 9.8, 10.3], "RPBE": [-0.64, 0.43, 8.8, 9.6, 10.2], "bonds_at_the_saddle": "C–H 1.66 Å", "log10_prefactor": 13.4}, {"step": "C* + O* → CO*", "times": "3", "rev-vdW-DF2": [-1.45, 1.29, -0.3, 2.1, 3.7], "r²SCAN+rVV10": [-1.52, 1.33, -0.7, 1.8, 3.5], "optB88-vdW": [-1.36, 1.43, -1.8, 0.9, 2.7], "RPBE": [-2.04, 0.99, 2.9, 4.7, 6.0], "bonds_at_the_saddle": "C–O 1.86 Å", "log10_prefactor": 13.4}, {"step": "CO* → CO(g)", "times": "6", "rev-vdW-DF2": [2.08, 2.08, -5.6, -1.9, 0.6], "r²SCAN+rVV10": [2.26, 2.26, -7.5, -3.5, -0.7], "optB88-vdW": [2.04, 2.04, -5.2, -1.6, 0.9], "RPBE": [1.72, 1.72, -1.7, 1.3, 3.4], "log10_prefactor": 16.4}, {"step": "2 H* → H2*", "times": "3", "rev-vdW-DF2": [-0.21, 0.22, 11.6, 12.0, 12.3], "r²SCAN+rVV10": [-0.26, 0.16, 12.2, 12.5, 12.7], "optB88-vdW": [-0.2, 0.26, 11.1, 11.6, 11.9], "RPBE": [-0.21, 0.26, 11.1, 11.6, 11.9], "bonds_at_the_saddle": "H–H 1.97 Å", "log10_prefactor": 13.9}, {"step": "H2* → H2(g)", "times": "3", "rev-vdW-DF2": [0.66, 0.66, 8.5, 9.6, 10.3], "r²SCAN+rVV10": [0.83, 0.83, 6.6, 8.0, 9.0], "optB88-vdW": [0.59, 0.59, 9.2, 10.2, 10.8], "RPBE": [0.44, 0.44, 10.8, 11.5, 11.9], "log10_prefactor": 15.3}, {"step": "Co* → Co(s)", "note": "r²SCAN+rVV10's energy is left out, since the adatom's borrowed change with spin wouldn't cancel against the solid's own. That functional's simulation still uses it.", "reaction_energy_eV": {"rev-vdW-DF2": -1.12, "optB88-vdW": -1.08, "RPBE": -0.96}}, {"step": "Co(s) + Si* → CoSi(s)", "reaction_energy_eV": {"rev-vdW-DF2": -1.09, "r²SCAN+rVV10": -0.94, "optB88-vdW": -1.0, "RPBE": -1.05}}]}, {"dose": "Si2H6", "sum": "1/2 Si2H6(g) + 15 CHC* → 9/2 C2H4(g) + 21/2 C2* + Si*", "steps": [{"step": "Si2H6(g) → Si2H6*", "times": "1/2", "rev-vdW-DF2": [-2.26, 0.0, 5.0, 5.0, 4.9], "r²SCAN+rVV10": [-2.67, 0.0, 5.0, 5.0, 4.9], "optB88-vdW": [-2.06, 0.0, 5.0, 5.0, 4.9], "RPBE": [-1.33, 0.0, 5.0, 5.0, 4.9]}, {"step": "Si2H6* → SiH3SiH2* + H*, with no saddle by assumption", "times": "1/2", "note": "Many starts of Si2H6* fell apart as they relaxed on the learned potential PET-MAD, so the simulation lets it split and rejoin with no saddle, beside any path that has one. DFT didn't test that.", "reaction_energy_eV": {"rev-vdW-DF2": -0.5, "r²SCAN+rVV10": -0.54, "optB88-vdW": -0.39, "RPBE": -0.41}}, {"step": "SiH3SiH2* → SiH2* + SiH3*", "times": "1/2", "rev-vdW-DF2": [0.28, 0.36, 8.9, 9.6, 10.1], "r²SCAN+rVV10": [0.17, 0.31, 9.4, 10.0, 10.4], "optB88-vdW": [0.35, 0.35, 9.0, 9.6, 10.1], "RPBE": [0.38, 0.39, 8.6, 9.3, 9.8], "bonds_at_the_saddle": "Si–Si 3.16 Å", "log10_prefactor": 12.7}, {"step": "CHC* → C2* + H*", "times": "21/2", "rev-vdW-DF2": [0.45, 0.83, 5.3, 6.6, 7.5], "r²SCAN+rVV10": [0.34, 0.72, 6.4, 7.6, 8.4], "optB88-vdW": [0.58, 1.0, 3.5, 5.1, 6.3], "RPBE": [0.64, 1.08, 2.6, 4.4, 5.7], "bonds_at_the_saddle": "C–H 1.66 Å", "log10_prefactor": 13.9}, {"step": "SiH3* → SiH2* + H*", "times": "1/2", "rev-vdW-DF2": [0.04, 0.2, 11.6, 11.9, 12.1], "r²SCAN+rVV10": [-0.02, 0.16, 12.1, 12.3, 12.5], "optB88-vdW": [0.09, 0.25, 11.1, 11.5, 11.8], "RPBE": [0.06, 0.18, 11.8, 12.1, 12.3], "bonds_at_the_saddle": "Si–H 2.28 Å", "log10_prefactor": 13.7}, {"step": "SiH2* → SiH* + H*", "rev-vdW-DF2": [0.24, 0.24, 11.4, 11.8, 12.0], "r²SCAN+rVV10": [0.4, 0.4, 9.8, 10.5, 11.0], "optB88-vdW": [0.25, 0.25, 11.4, 11.8, 12.0], "RPBE": [0.24, 0.24, 11.3, 11.7, 11.9], "bonds_at_the_saddle": "Si–H 2.51 Å", "log10_prefactor": 13.9}, {"step": "SiH* → Si* + H*", "rev-vdW-DF2": [-0.04, 0.01, 12.9, 12.9, 13.0], "r²SCAN+rVV10": [-0.05, 0.0, 13.0, 13.1, 13.1], "optB88-vdW": [-0.04, 0.03, 12.7, 12.8, 12.8], "RPBE": [-0.05, 0.02, 12.9, 12.9, 13.0], "bonds_at_the_saddle": "Si–H 2.17 Å", "log10_prefactor": 13.1}, {"step": "CHC* + H* → CH2C*", "times": "9/2", "rev-vdW-DF2": [-0.65, 0.19, 10.5, 10.8, 11.0], "r²SCAN+rVV10": [-0.64, 0.22, 10.1, 10.5, 10.8], "optB88-vdW": [-0.62, 0.3, 9.2, 9.8, 10.2], "RPBE": [-0.52, 0.48, 7.3, 8.2, 8.8], "bonds_at_the_saddle": "C–H 1.78 Å", "log10_prefactor": 12.4}, {"step": "CH2C* + H* → CH2CH*", "times": "9/2", "rev-vdW-DF2": [0.42, 8.6, 9.4, 9.9], "r²SCAN+rVV10": [-0.78, 0.42, 8.5, 9.3, 9.9], "optB88-vdW": [-0.82, 0.45, 8.2, 9.1, 9.7], "RPBE": [-0.9, 0.48, 8.0, 8.9, 9.5], "bonds_at_the_saddle": "C–H 1.71 Å", "log10_prefactor": 13.0}, {"step": "CH2CH* + H* → C2H4*", "times": "9/2", "rev-vdW-DF2": [-0.14, 0.92, 2.7, 4.5, 5.8], "r²SCAN+rVV10": [-0.09, 0.96, 2.4, 4.3, 5.6], "optB88-vdW": [-0.16, 0.96, 2.4, 4.3, 5.6], "RPBE": [-0.27, 0.91, 2.9, 4.7, 5.9], "bonds_at_the_saddle": "C–H 1.16 Å", "log10_prefactor": 12.7}, {"step": "C2H4* → C2H4(g)", "times": "9/2", "rev-vdW-DF2": [1.32, 1.32, 2.9, 5.2, 6.8], "r²SCAN+rVV10": [1.47, 1.47, 1.4, 3.9, 5.7], "optB88-vdW": [1.27, 1.27, 3.5, 5.7, 7.2], "RPBE": [0.69, 0.69, 9.6, 10.8, 11.5], "log10_prefactor": 16.8}]}]}, "competing_reactions": {"fastest_steps_of_each_reactant_and_ligand": {"Co(acac)3*": [{"step": "Co(acac)3* → Co(CH3C(O)CHC(CH2)O)(acac)2* + H*", "rev-vdW-DF2": [0.73, 5.4, 6.5, 7.3], "r²SCAN+rVV10": [-1.03, 0.72, 5.5, 6.6, 7.4], "optB88-vdW": [-1.14, 0.82, 4.4, 5.7, 6.6], "RPBE": [-0.15, 1.01, 2.4, 4.1, 5.2], "bonds_at_the_saddle": "C–H 1.65 Å", "log10_prefactor": 12.9}, {"step": "Co(acac)3* → Co(acac)2* + acac*", "values": "as above"}, {"step": "Co(acac)3* + H* → Co(acac)2* + Hacac*", "note": "Its top is the highest of several saddles.", "rev-vdW-DF2": [0.96, 3.6, 5.3, 6.5], "r²SCAN+rVV10": [-1.13, 1.09, 2.2, 4.1, 5.5], "optB88-vdW": [-1.31, 1.02, 2.9, 4.8, 6.0], "RPBE": [-0.98, 1.01, 3.0, 4.8, 6.1], "bonds_at_the_saddle": "Co–O 1.96 Å, O–H 1.29 Å", "log10_prefactor": 13.7}, {"step": "Co(acac)3* → Co(acac)3(g)", "rev-vdW-DF2": [2.16, 2.16, -1.8, 2.3, 5.1], "r²SCAN+rVV10": [2.54, 2.54, -5.9, -1.1, 2.2], "optB88-vdW": [2.31, 2.31, -3.4, 0.9, 3.9], "RPBE": [-0.79, 0.0, 13.0, 13.1, 13.1], "log10_prefactor": 21.3}], "Si2H6*": [{"step": "Si2H6* → SiH3SiH2* + H*, with no saddle by assumption", "values": "as above"}, {"step": "Si2H6* → SiH3SiH2* + H*", "rev-vdW-DF2": [-0.5, 0.2, 11.2, 11.6, 11.8], "r²SCAN+rVV10": [-0.54, 0.21, 11.2, 11.5, 11.8], "optB88-vdW": [-0.39, 0.23, 11.0, 11.3, 11.6], "RPBE": [-0.41, 0.24, 10.9, 11.3, 11.5], "bonds_at_the_saddle": "Si–H 2.62 Å", "log10_prefactor": 13.4}, {"step": "Si2H6* → 2 SiH3*", "rev-vdW-DF2": [-0.26, 0.52, 6.7, 7.7, 8.4], "r²SCAN+rVV10": [-0.35, 0.61, 5.8, 6.9, 7.7], "optB88-vdW": [-0.13, 0.49, 7.0, 7.9, 8.5], "RPBE": [-0.09, 0.61, 5.7, 6.9, 7.6], "bonds_at_the_saddle": "Si–Si 3.40 Å", "log10_prefactor": 12.2}, {"step": "Si2H6* → Si2H6(g)", "rev-vdW-DF2": [2.26, 2.26, -6.6, -2.5, 0.3], "r²SCAN+rVV10": [2.67, 2.67, -11.0, -6.1, -2.7], "optB88-vdW": [2.06, 2.06, -4.4, -0.7, 1.9], "RPBE": [1.33, 1.33, 3.3, 5.6, 7.3], "log10_prefactor": 17.4}], "acac*": [{"step": "acac* → CH3C(O)CHC(CH2)O* + H*", "values": "as above"}, {"step": "acac* → CH3CCHC(CH3)O* + O*", "rev-vdW-DF2": [-0.05, 0.83, 3.6, 5.1, 6.2], "r²SCAN+rVV10": [-0.11, 0.86, 3.3, 4.8, 5.9], "optB88-vdW": [-0.04, 0.85, 3.4, 4.9, 6.0], "RPBE": [0.26, 1.07, 1.1, 3.0, 4.4], "bonds_at_the_saddle": "C–O 2.10 Å", "log10_prefactor": 12.4}]}, "the_precursor_alone": {"about": "One dose and purge of the precursor on the clean face at 400 °C, in rev-vdW-DF2's simulation.", "gases_given_off_less_taken_up_per_nm2": {"H2(g)": 8.1, "CO(g)": 1.3, "CO2(g)": 1.1, "Co(acac)3(g)": -0.78, "H2O(g)": 0.068, "C2H2(g)": 0.0086}, "left_on_each_nm2": {"C2*": 4.6, "O*": 1.0}, "one_of_its_routes": "CoSi(s) + Co(acac)3(g) → Co2Si(s) + 3 CO2(g) + 21/2 H2(g) + 6 C2*", "steps": [{"step": "Co(acac)3(g) → Co(acac)3*", "values": "as above"}, {"step": "Co(acac)3* → Co(acac)2* + acac*", "values": "as above"}, {"step": "Co(acac)2* → Co(acac)* + acac*", "values": "as above"}, {"step": "Co(acac)* → Co(CH3C(O)CHC(CH2)O)* + H*", "values": "as above"}, {"step": "Co(CH3C(O)CHC(CH2)O)* → Co* + CH3C(O)CHC(CH2)O*", "values": "as above"}, {"step": "acac* → CH3C(O)CHC(CH2)O* + H*", "times": "2", "values": "as above"}, {"step": "CH3C(O)CHC(CH2)O* → CH3CCHC(CH2)O* + O*", "times": "3", "values": "as above"}, {"step": "CH3CCHC(CH2)O* → CH3CCHCCH2* + O*", "times": "3", "values": "as above"}, {"step": "CH3CCHCCH2* → CH3CCHCCH* + H*", "times": "3", "values": "as above"}, {"step": "CH3CCHCCH* → CH2CCHCCH* + H*", "times": "3", "values": "as above"}, {"step": "CH2CCHCCH* → CH2CCHC* + CH*", "times": "3", "values": "as above"}, {"step": "CH2CCHC* → CH2CCC* + H*", "times": "3", "values": "as above"}, {"step": "CH2CCC* → CH2C* + C2*", "times": "3", "values": "as above"}, {"step": "CH2C* → CHC* + H*", "times": "3", "values": "as above"}, {"step": "CHC* → C2* + H*", "times": "3", "values": "as above"}, {"step": "CH* + O* → HCO*", "times": "3", "values": "as above"}, {"step": "HCO* → CO* + H*", "times": "3", "values": "as above"}, {"step": "CO* + O* → CO2*", "times": "3", "rev-vdW-DF2": [1.19, 1.52, -3.0, -0.2, 1.8], "r²SCAN+rVV10": [1.27, 1.61, -4.0, -1.0, 1.1], "optB88-vdW": [1.26, 1.53, -3.2, -0.3, 1.7], "RPBE": [1.09, 1.42, -1.9, 0.7, 2.5], "bonds_at_the_saddle": "O–C 1.83 Å", "log10_prefactor": 13.2}, {"step": "CO2* → CO2(g)", "times": "3", "rev-vdW-DF2": [0.58, 0.58, 10.1, 11.1, 11.8], "r²SCAN+rVV10": [0.7, 0.7, 8.7, 10.0, 10.8], "optB88-vdW": [0.6, 0.6, 9.8, 10.9, 11.6], "RPBE": [-0.02, 0.0, 13.0, 13.1, 13.1], "log10_prefactor": 16.1}, {"step": "2 H* → H2*", "times": "21/2", "values": "as above"}, {"step": "H2* → H2(g)", "times": "21/2", "values": "as above"}, {"step": "Co* → Co(s)", "values": "as above"}, {"step": "2 CoSi(s) → Co2Si(s) + Si*", "reaction_energy_eV": {"rev-vdW-DF2": 0.94, "r²SCAN+rVV10": 0.9, "optB88-vdW": 0.84, "RPBE": 0.96}}, {"step": "Co(s) + Si* → CoSi(s)", "values": "as above"}]}, "by_thermodynamics": {"about": "Each reactant's most favourable overall reaction by itself or with the film, whatever its rate, among the calculated solids and this network's gases, by rev-vdW-DF2's free energy at 300 °C.", "Co(acac)3": {"reaction": "7 CoSi(s) + Co(acac)3(g) → 4 Co2Si(s) + 3 SiO2(s) + 39/4 C(s) + 21/4 CH4(g)", "electronic energy, and free energy at 200, 300 and 400 °C with each gas at 1 bar, in eV": {"rev-vdW-DF2": [-14.93, -17.24, -17.64, -18.03], "r²SCAN+rVV10": [-16.03, -18.34, -18.74, -19.12], "optB88-vdW": [-16.03, -18.34, -18.74, -19.13], "RPBE": [-13.02, -15.33, -15.73, -16.12]}, "agreement": "The functionals agree on the sign at 300 °C, where they differ by up to 3.01 eV, or 17% of its mean size."}, "Si2H6": {"reaction": "2 CoSi(s) + Si2H6(g) → 2 CoSi2(s) + 3 H2(g)", "electronic energy, and free energy at 200, 300 and 400 °C with each gas at 1 bar, in eV": {"rev-vdW-DF2": [-0.91, -1.91, -2.09, -2.28], "r²SCAN+rVV10": [-0.98, -1.97, -2.16, -2.35], "optB88-vdW": [-1.77, -1.95, -2.14], "RPBE": [-0.42, -1.42, -1.6, -1.79]}}}, "decomposition_in_the_gas": {"method": "Single points in Gaussian bases in our DFT code, on PBE0-D3(BJ) structures, for the single steps that a search with the learned potential OrbMol-v2 found likeliest. Saddles have transition-state theory's rates, and bonds that break without one a ceiling, from rejoining at every collision. The rates are for 10 Pa of the vapour in 100 Pa of N2, and are forward ones alone, so less is lost where the products rejoin. Surfaces, chains and routes of several steps aren't counted, and can be far faster. Against 5 measured rates of silanes' and aluminium alkyls' eliminations at high pressure, the rates were off by a mean factor of 18.1 in ωB97M-V, 19.8 in PBE0-D3(BJ) and 86.0 in r²SCAN-D4. As free-energy barriers, in ωB97M-V, 8 differences between them of over 0.2 eV (0.68 on average) were 29% off, and 100% had the right sign. So ωB97M-V missed our pass mark (tenfold, with differences under 50% off and 85% right in sign). No transition metal's rate was checked, nor the slowing at low pressure. These rates aren't in the simulation.", "Co(acac)3": {"fastest_at_400_°C": "Co(acac)3 → Co(acac)2 + acac", "doubts": ["Some of these results are doubtful; see the notes after them."], "log10 of a ceiling on the calculated channels' forward rate per second at 200, 300 and 400 °C": {"ωB97M-V": [3.7, 6.5, 6.8], "PBE0-D3(BJ)": [6.1, 6.8, 6.8], "r²SCAN-D4": [-4.1, 0.7, 4.1], "ωB97M(2)": [-4.9, 0.1, 3.5]}, "notes_on_the_results": {"doubts": ["The fastest channel, Co(acac)3 → Co(acac)2 + acac, needs a change of spin, so its real rate may be lower by many powers of ten."]}}, "Si2H6": {"fastest_at_400_°C": "Si2H6 → SiH4 + SiH2", "doubts": ["Some of these results are doubtful; see the notes after them."], "log10 of the calculated channels' forward rate per second at 200, 300 and 400 °C": {"ωB97M-V": [-7.6, -3.8, -1.2], "PBE0-D3(BJ)": [-9.8, -5.4, -2.5], "r²SCAN-D4": [-9.9, -5.5, -2.6], "ωB97M(2)": [-8.0, -4.1, -1.5], "CCSD(T)": [-8.0, -4.1, -1.5]}, "notes_on_the_results": {"doubts": ["This molecule is one of the check's. At 327 °C and high pressure, ωB97M-V's rate for single molecules is 25 times too fast."]}}}}, "simulated_growth": {"about": "Simulated every 25 °C. Growth is the metal's atoms a nm² in the last cycle, and counts from 0.15. It's unlimited, as in chemical vapour deposition, if it's over 30 or if a dose of the precursor by itself still deposits over a quarter as much after 200 to 1,900 s of it, on the shared steps, which lack any traps or routes that this cycle's add. That deposit may then still be changing, by tenfold or more. What one reactant deposits otherwise is named at about that share, and etching is a net loss of the metal. Such rates assume an endless supply of gas. Self-limited growth needn't be saturated, since the cycle may clear the residues that stop a reactant by itself. A window is where growth is self-limited, the metal's share of the deposit is within 9 at.% of the film's, the precursor doesn't go on depositing with its residues, and no foreign solid is named. One is named only if it's favoured at the end of every dose (in unlimited growth, of the precursor's), among the elements and the incomplete set of compounds, nearly all binary, that were calculated. The face also has to hold over one atom a nm² of each of its foreign elements, even if only in whole ligands, so a solid may be favoured within a window too. Of several, the one that gains most for each of its atoms is named, though another may be more stable. All four functionals put every checked deposition from a halide, a carbonyl or RuO4 too far uphill, by about half of its enthalpy's mean size, so a lack of growth, or etching, may be false even where they agree.", "doubt": "The precursor's carbon has no sink in the model's main runs, so any that stays shuts the face, and limits the growth by assumption. A lack of deposition by the precursor alone, or a window's upper end, is therefore no sign that it's stable. In the other limit, if its carbon can also become graphite with no barrier, which may be too easy, the precursor alone first goes on depositing at 325 °C in rev-vdW-DF2. Only bare C atoms and chains become graphite, so any other fragments can jam the face, and delay that by over 100 K.", "rev-vdW-DF2": {"outcomes": {"50 to 250 °C": "no growth of CoSi, with solid SiO2 favoured", "275 to 650 °C": "no growth of CoSi, with solid SiC favoured"}, "°C": [100, 150, 200, 250, 300, 350, 400], "Co in a cycle": [0, 0, 0, 0, 0, 0, 0], "Si in a cycle": [0.0063, 0, 0, 0, 0, 0, 0], "Co from the precursor alone, with no sink for its carbon": [0, 0, 0, 0, 0, 0, 0.0052], "Co from the precursor alone, if its residues can form solids, and its carbon graphite, with no barrier": [0, 0, 0, 0, 0.067, 0.39, 1.7], "C left in broken ligands by its first dose": [12, 11, 10, 9.9, 10, 8.9, 9.2], "at_400_°C_where_the_cycles_give_no_growth": {"left_on_each_nm2": {"Si*": 15, "C2*": 5.2}, "most_limiting_step": "The face is still slowly filling with C, of which the doses remove less than they bring."}}, "r²SCAN+rVV10": {"outcomes": {"50 to 350 °C": "no growth of CoSi, with solid SiO2 favoured", "375 to 650 °C": "no growth of CoSi, with solid SiC favoured"}, "°C": [100, 150, 200, 250, 300, 350, 400], "Co in a cycle": [0, 0, 0, 0, 0, 0, 0], "Si in a cycle": [0, 0.006, 0, 0, 0, 0, 0], "Co from the precursor alone, with no sink for its carbon": [0, 0, 0, 0, 0, 0, 0], "Co from the precursor alone, if its residues can form solids, and its carbon graphite, with no barrier": [0, 0, 0, 0, 0, 0.032, 0.021], "C left in broken ligands by its first dose": [12, 13, 13, 12, 10, 8.6], "at_400_°C_where_the_cycles_give_no_growth": {"left_on_each_nm2": {"Si*": 15, "C2*": 5.3, "O*": 0.86}, "most_limiting_step": "None was confirmed. Making C2* → 2 C* ten times faster both ways raises the growth a few cycles later from 0.00035 to 0.00074, the most of 2 tried that pile up no residue, but that gain fades. Over the last 20 of 200 more cycles the mean growth is 0.00022 with that haste, and 0.00029 without. No other step was followed so long."}}, "optB88-vdW": {"outcomes": {"50 to 325 °C": "no growth of CoSi, with solid SiO2 favoured", "350 to 650 °C": "no growth of CoSi, with solid SiC favoured"}, "°C": [100, 150, 200, 250, 300, 350, 400], "Co in a cycle": [0, 0, 0, 0, 0, 0, 0], "Si in a cycle": [0, 0, 0, 0, 0, 0.0068, 0.0095], "Co from the precursor alone, with no sink for its carbon": [0.0091, 0, 0, 0, 0, 0, 0.023], "Co from the precursor alone, if its residues can form solids, and its carbon graphite, with no barrier": [0.0091, 0, 0, 0, 0.03, 0.011, 0], "C left in broken ligands by its first dose": [13, 13, 14, 13, 11, 8.6, 8.5], "at_400_°C_where_the_cycles_give_no_growth": {"left_on_each_nm2": {"Si*": 15, "C2*": 5.2}, "most_limiting_step": "C2H2* → C2H2(g), in the dose and purge of Co(acac)3. Its barrier on the bare face is 1.93 eV. Made ten times faster both ways, it raises the growth a few cycles later from 0.0048 to 0.42, the most of 28 tried that pile up no residue. Over the last 20 of 200 more cycles the mean growth is 0.45 with that haste, and 0.0048 without."}}, "RPBE": {"outcomes": {"50 to 650 °C": "no growth of CoSi"}, "°C": [100, 150, 200, 250, 300, 350, 400], "Co in a cycle": [0, 0, 0, 0, 0, 0, 0], "Si in a cycle": [0, 0, 0, 0, 0, 0, 0], "Co from the precursor alone, with no sink for its carbon": [0, 0, 0, 0, 0, 0, 0], "Co from the precursor alone, if its residues can form solids, and its carbon graphite, with no barrier": [0, 0, 0, 0, 0, 0, 0], "C left in broken ligands by its first dose": [0, 0, 0, 0, 0, 0, 0], "at_400_°C_where_the_cycles_give_no_growth": {"left_on_each_nm2": {"Si*": 15}}}, "rev-vdW-DF2, if every adsorbate crowds every other": {"50 to 75 °C": "no growth of CoSi, with solid SiO2 favoured", "100 to 650 °C": "no growth of CoSi"}}, "one_simulated_cycle": {"about": "Cycle 100 of rev-vdW-DF2's simulation at 400 °C, on each nm². Only the largest amounts are given.", "doses": [{"dose": "Co(acac)3", "gases_given_off_less_taken_up": {}, "left_after_its_purge": {"Si*": 15, "C2*": 5.2}, "change_in_solids": {}}, {"dose": "Si2H6", "gases_given_off_less_taken_up": {}, "left_after_its_purge": {"Si*": 15, "C2*": 5.2}, "change_in_solids": {}}]}, "simulated_window_up_to_400_°C": {"rev-vdW-DF2": "none", "r²SCAN+rVV10": "none", "optB88-vdW": "none", "RPBE": "none", "agreement": "No functional has one.", "rev-vdW-DF2, if every adsorbate crowds every other": "none"}}